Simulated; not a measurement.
{"formula": "CeMgAg", "space_group": "P-62m", "property": "Bader charges", "method": {"name": "r²SCAN, with Bader's analysis of the density", "program": "our DFT code", "known_error": "In our tests on over 100 crystals, our DFT code's and VASP's mean charges of an element differed by 0.01 e in the median, and by about 0.3 e at most, in perchlorates, where our DFT code's match a calculation with all the electrons."}, "notes": ["Sites are numbered by element in the order of the structure's list, and are given only where an element's atoms differ by 0.05 e or more.", "A Bader charge is not an oxidation state: in a salt it's usually smaller, and in an alloy it also counts how the atoms share the space.", "Our own script averages the atoms' charges, and gives any maximum of the density on a bond between two like atoms of a non-metal or metalloid to those atoms.", "Electrons between the atoms, as in an electride, count as an atom's unless the density has a maximum there.", "The remaining notes are on the crystal's structure and ground state.", "r²SCAN leaves the 4f electron of trivalent Ce at the Fermi level, which can make an insulator a metal. A partly filled 4f shell has several states in r²SCAN, and a calculation can end in one that is up to 0.1 eV per atom above the lowest.", "r²SCAN can give a metal moments that are too large, or that the real one lacks, and can choose the wrong order."], "structure": {"cell": {"a": 7.886, "c": 4.277}, "sites": [["Ce", "3f", 0.4171, 0, 0], ["Mg", "3g", 0.7624, 0, 0.5], ["Ag", "1a", 0, 0, 0], ["Ag", "2d", "1/3", "2/3", 0.5]], "relaxed_in": "r²SCAN", "starting_structure": "a calculated one from the Materials Project"}, "values": {"mean_charges_e": {"Ce": 1.23, "Mg": 1.11, "Ag": -2.34}, "charges_of_unlike_sites_e": {"Ag1": -2.83, "Ag2": -2.09}, "mean_basin_volumes_Å3": {"Ce": 25.7, "Mg": 11.3, "Ag": 39.8}}, "ground_state": {"method": "r²SCAN", "program": "our DFT code", "energy_above_hull_meV_per_atom": 0, "magnetic_order": "ferromagnetic"}, "run_times": {"this_property": ["Our DFT code, r²SCAN single point with Bader charges (9 atoms, 576 k-points, spin-polarised): 75 s on 16 vCPUs (AMD EPYC)."]}}